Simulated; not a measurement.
{"step": "(EtCp)* → cyclo[C(CHCH3)CHCHCHCH]* + H*", "abbreviations": {"EtCp": "ethylcyclopentadienyl, C7H9"}, "face": "Rh(111)", "about": "Part of a network of reactions for the thermal atomic layer deposition of Rh on itself. The slab was cut from the crystal at rev-vdW-DF2's lattice (a = 3.811 Å), and is 6.6 Å thick, with its lowest 50% of atoms held. In rev-vdW-DF2's tests of this slab with Cl, CO and an adatom, a finer k-mesh than the energies' moved an energy of adsorption by up to 0.01 eV (0.6%), a wider cell (where the site was the same) by 0.04 eV (2.1%), and more held layers by 0.06 eV (3.0%), where the percentages are of those energies' mean size. The clean slab has no moment in rev-vdW-DF2, but r²SCAN+rVV10 has a magnetic state that is 3 meV an atom lower, which isn't used.", "method": "Plane-wave PAW DFT in our DFT code. rev-vdW-DF2 made the structures and vibrations, from starts that learned potentials proposed, and r²SCAN+rVV10, optB88-vdW and RPBE are single points on those structures. optB88-vdW is close kin to rev-vdW-DF2, so their agreement shows little, and RPBE has no dispersion, so it binds large fragments too weakly. A star marks what is adsorbed. Each fragment is alone in its cell on a clean face, where a film that grows is crowded and rough. Energies are electronic, with no zero-point energy unless they say so. The slab is Rh64, with its lowest 32 atoms held, in a cell of 1.01 nm² by 25 Å, with a dipole correction. Its k-mesh is 2×2 shifted for structures and 3×3 shifted for energies, which are extrapolated from a Gaussian smearing of 0.2 eV. Each energy had a search for lower electronic states. rev-vdW-DF2's also tested for a magnet, and the other methods have spin only where it found one. Wavenumbers are with the slab held still, so by the reduced mass the stretch of a bond to one of its atoms is too low, by up to about half where that atom is much the lighter. Reactants and products are each at their lowest found, and apart, from runs that aren't among those timed here. Atoms count as bonded within 1.22 times the sum of their covalent radii plus 0.1 Å, and hollows of different stacking aren't told apart.", "search": "The learned potential PET-MAD began 18 scans and 40 guesses with the bonds half made, and refined the lowest, which it also tried at 24 other places. Another learned potential climbed from 32 copies of the lowest tops. DFT tried 3 of the lowest paths, and a lower one may exist. Moves between sites and conformers are taken to be faster than the step. One calculator jumped between all these structures, which is the likely cause of any warning on its trajectory's energy.", "known_errors": ["Against 15 barriers of small molecules on Ru, Rh, Ir and NiAl, derived from measurements (three are those of functionals that match molecular beams, one of them RPBE), the mean absolute error was 0.41 eV (46% of the mean size) in rev-vdW-DF2, 0.50 (55%) in r²SCAN+rVV10, 0.35 (39%) in optB88-vdW and 0.16 (18%) in RPBE. On average rev-vdW-DF2 put the 7 from the gas 0.56 eV (77%) too low, the 5 splittings on the surface 0.29 eV (31%) too low and the 3 recombinations 0.28 eV (22%) too high. In rev-vdW-DF2, 29 differences between them of over 0.2 eV (0.87 on average) were 58% off, and 86% had the right sign. So rev-vdW-DF2 missed our pass mark (0.2 eV and 25%, with differences under 50% off and 85% right in sign). RPBE met it. Trends between faces are barely tested. No measured case had a halogen, a precursor or a large ligand, or was on Mo or a silicide.", "A random 162 steps were searched again on PET-MAD alone, about three times as hard and from another seed. In rev-vdW-DF2 its top was over 0.1 eV lower (about 14% of a typical barrier) in 24, and that much higher in 11. Only 10 of the lower ones were converged saddles that lead to the products, and those were at most 0.5 eV lower.", "As a test of the program alone, VASP made r²SCAN+rVV10 single points on the same structures for 1099 steps of smaller fragments without spin. Its barriers differed from our DFT code's by a mean 0.004 eV (0.6% of their mean size), and by at most 0.03."], "outcome": "The top is a saddle that was converged on DFT's forces, with a negative curvature along its mode. DFT relaxations from its two sides gave the structures before and after it. Those could stop at 0.05 eV/Å, so either may be a shelf and no true minimum.", "top_above_the_reactants_eV": {"rev-vdW-DF2": 0.34, "r²SCAN+rVV10": 0.31, "optB88-vdW": 0.43, "RPBE": 0.48, "range": "0.17 eV, 44% of their mean size (0.12 eV without RPBE)"}, "reaction_energy_eV": {"rev-vdW-DF2": -0.46, "r²SCAN+rVV10": -0.56, "optB88-vdW": -0.39, "RPBE": -0.27, "range": "0.29 eV, 69% of their mean size (0.17 eV without RPBE)", "signs": "agree"}, "rates": {"about": "By transition-state theory, at kT/h over the highest in free energy of the top and the two sides, with no tunnelling, diffusion or count of equivalent paths. Where two fragments meet, a constant is per site, and is to be multiplied by both coverages. The adsorbate's atoms vibrate harmonically on a rigid slab, with imaginary modes and those under 50 cm⁻¹ raised to that, which understates the entropy of what is loosely bound.", "°C": [200, 300, 400], "forward": {"rev-vdW-DF2_zero_point_change_to_the_top_eV": -0.12, "rev-vdW-DF2_prefactor_over_the_top_at_300_°C_per_s": "5.8e+12", "log10_rate_constant_per_s": {"rev-vdW-DF2": [10.3, 10.8, 11.2], "r²SCAN+rVV10": [10.7, 11.1, 11.4], "optB88-vdW": [9.4, 10.1, 10.5], "RPBE": [8.9, 9.7, 10.2], "range": [1.8, 1.4, 1.2], "range_without_RPBE": [1.3, 1.0, 0.9]}}, "backward": {"rev-vdW-DF2_zero_point_change_to_the_top_eV": 0.0, "rev-vdW-DF2_prefactor_over_the_top_at_300_°C_per_s": "1.8e+13", "log10_rate_constant_per_s": {"rev-vdW-DF2": [4.6, 6.1, 7.2], "r²SCAN+rVV10": [3.9, 5.6, 6.8], "optB88-vdW": [4.4, 6.0, 7.1], "RPBE": [5.2, 6.7, 7.7], "range": [1.3, 1.1, 0.9], "range_without_RPBE": [0.7, 0.5, 0.4]}}}, "in_rev-vdW-DF2": {"apart": {"(EtCp)*": "C to 1 Rh (×5)", "cyclo[C(CHCH3)CHCHCHCH]*": "C to 1 Rh (×5)", "H*": "H to 3 Rh"}, "along_the_path": {"before": {"eV_against_the_top_on_the_structures_mesh": -0.32, "parting_C5–H6_Å": 1.11, "bonded": "C to 1 Rh (×5)"}, "top": {"eV_against_the_top_on_the_structures_mesh": 0.0, "parting_C5–H6_Å": 1.42, "bonded": "C to 1 Rh (×5); H to 1 Rh"}, "after": {"eV_against_the_top_on_the_structures_mesh": -0.72, "parting_C5–H6_Å": 2.47, "bonded": "C to 1 Rh (×6); H to 3 Rh"}}, "at_the_top": {"bonds_to_the_slab_Å": {"C5–Rh(s)": [2.29], "H6–Rh(s)": [1.64], "C9–Rh(s)": [2.11], "C11–Rh(s)": [2.23], "C13–Rh(s)": [2.23], "C15–Rh(s)": [2.1]}, "own_bonds_Å": {"C1–C5": 1.52, "C5–C8": 1.47, "C8–C9": 1.46, "C9–C11": 1.48, "C11–C13": 1.43, "C8–C15": 1.47, "C13–C15": 1.48}, "bader_charge_e": -0.1, "bader_charges_e": {"C1": 0.03, "C5": -0.05, "C8": -0.06, "C9": -0.09, "C11": -0.09, "C13": -0.09, "C15": -0.09}, "work_function_eV": {"clean": 5.43, "with_it": 4.16}, "d_band_centre_of_the_bonded_atoms_when_clean_eV": -1.77, "largest_move_of_a_slab_atom_Å": 0.2, "wavenumbers_cm-1": "712i 69 95 103 131 217 246 302 324 382 414 466 530 585 602 661 751 760 772 810 859 869 946 952 964 1020 1032 1038 1123 1147 1193 1253 1281 1311 1336 1357 1374 1425 1430 1870 2912 2952 2976 3010 3047 3070 3085 3097", "structure_Å": "C1 0.00 0.00 3.21; H2 -0.98 0.47 3.36; H3 0.63 0.72 2.66; H4 0.45 -0.18 4.20; C5 -0.14 -1.31 2.46; H6 -1.21 -0.98 1.58; H7 -0.83 -2.01 2.97; C8 1.11 -2.02 2.12; C9 2.45 -1.44 2.11; H10 2.66 -0.48 2.58; C11 3.42 -2.55 2.19; H12 4.41 -2.42 2.62; C13 2.69 -3.79 2.19; H14 3.05 -4.72 2.61; C15 1.25 -3.48 2.10; H16 0.50 -4.12 2.58; Rh(s) -0.38 -1.19 0.18; Rh(s) 2.36 -1.14 0.03; Rh(s) 3.65 -3.51 0.20; Rh(s) 0.95 -3.57 0.02"}}, "run_times": ["a search for a fragment's poses with the learned potential PET-MAD (80 atoms): 483 s on 16 vCPUs (AMD EPYC).", "a search for a step's saddles with the learned potential PET-MAD (80 atoms): 1,549 s on 16 vCPUs (Intel Xeon).", "rev-vdW-DF2 search for a saddle and its ends in our DFT code, with the learned potential PET-MAD choosing the steps (80 atoms): 821 s on 16 vCPUs (AMD EPYC).", "rev-vdW-DF2 relaxation of a slab in our DFT code (64 atoms): 27 s on 16 vCPUs (AMD EPYC).", "rev-vdW-DF2 single point on a slab in our DFT code, with a search for lower electronic states, 3 runs (64 to 80 atoms): 18 to 1,076 s each on 16 vCPUs (AMD EPYC, Intel Xeon).", "r²SCAN+rVV10 single point on a slab in our DFT code, with a search for lower electronic states, 2 runs (64 to 80 atoms): 101 to 193 s each on 16 vCPUs (AMD EPYC).", "optB88-vdW single point on a slab in our DFT code, with a search for lower electronic states, 2 runs (64 to 80 atoms): 40 to 73 s each on 16 vCPUs (AMD EPYC).", "RPBE single point on a slab in our DFT code, with a search for lower electronic states, 2 runs (64 to 80 atoms): 29 to 160 s each on 16 vCPUs (AMD EPYC, Intel Xeon).", "searches for saddles and their ends with a learned potential, and not DFT (80 atoms): 5 s on one shared H100.", "rev-vdW-DF2 force constants of an adsorbate by finite differences in our DFT code, 3 runs (80 atoms): 373 to 714 s each on 16 vCPUs (AMD EPYC)."]}